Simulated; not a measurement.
{"formula": "CePt", "space_group": "Cmcm", "property": "relaxed structure and ground state", "method": {"name": "RPBE", "program": "dft", "in_general": "The crystal is relaxed with density functional theory in a plane-wave PAW code, using RPBE, a GGA functional, with spin. DFT starts from a learned potential's guess (PET-MAD or PET-OMat) where that lies near the starting structure, and from the starting structure too where the guess goes far. A few collinear magnetic orders are tried wherever a moment survives, and the relaxation keeps the starting symmetry unless such an order lowers it. All this is at 0 K, for perfectly ordered crystals, without zero-point energy, spin–orbit coupling, a Hubbard U or long-range dispersion forces."}, "notes": ["Ce's 4f electrons are in the valence. Functionals often place such levels poorly, and we haven't tested RPBE on them."], "values": {"volume_Å3_per_atom": 24.36, "density_g_per_cm3": 11.42, "formation_energy_eV_per_atom": -1.1, "band_gap_eV": 0.0, "magnetic_order": "antiferromagnetic", "net_spin_moment_μB_per_formula_unit": 0.0, "largest_atomic_spin_moment_μB": 0.53}, "structure": {"cell": {"a": 3.899, "b": 11.258, "c": 4.441}, "sites": [["Ce", "4c", 0, 0.1367, 0.25], ["Pt", "4c", 0, 0.4057, 0.25]], "relaxed_in": "RPBE", "starting_structure": "a measured one from the Crystallography Open Database", "before_relaxation": {"space_group": "Cmcm", "cell": {"a": 3.884, "b": 10.845, "c": 4.516}, "sites": [["Ce", "4c", 0, 0.1362, 0.25], ["Pt", "4c", 0, 0.414, 0.25]]}}, "measured": ["Measured at an unlisted temperature: a = 3.884 Å, b = 10.845 Å and c = 4.516 Å (Blanco et al., Journal of Magnetism and Magnetic Materials 108, 51, 1992; COD 1539783). The relaxed volume is 2.5% larger. In the measured cell, the relaxed fractional coordinates put every atom within 0.09 Å of its measured place. One Pt atom's 2 nearest Pt in the measured crystal lie at a mean of 2.93 Å, and in the relaxed one the same atoms lie at a mean of 3.07 Å. Either the calculation or the measurement may be at fault, since published coordinates are often much less sure than the cell."], "notes_on_the_results": {"notes": ["Relaxed CePt: space group Cmcm, 4 atoms in the primitive cell, 24.36 Å³ per atom, 11.42 g/cm³", "Neighbours: Ce has 7 Pt (4 at 2.99, 1 at 3.03 and 2 at 3.25 Å) and 8 Ce (2 at 3.80 and 6 at 3.90 Å). Pt has 7 Ce (4 at 2.99, 1 at 3.03 and 2 at 3.25 Å) and 2 Pt at 3.07 Å.", "Formation energy: −1.100 eV per atom, from fcc Ce (space group Fm-3m) and fcc Pt (space group Fm-3m).", "Magnetism: antiferromagnetic, with no net moment. Spins are opposed in all of the Ce–Ce pairs at 3.80 Å and in none at 3.90 Å. The spins form (010) layers 2.5 to 3.1 Å apart, two up and two down. The moments within atomic spheres, whose radii are about 0.4 of each atom's shortest bond and so grow with it, are Ce ±0.53 μB.", "This is the lowest state found from 12 collinear starts. On the structure relaxed from parallel spins, rougher runs with fewer k-points give the states these energies in meV per Ce, by the share of Ce–Ce pairs that are opposed: parallel, 0; this order (all at 3.80 Å, none at 3.90 Å, none at 5.91 Å and all at 5.96 Å), +3.1; half at 3.80 Å, 1/3 at 3.90 Å, all at 5.91 Å and all at 5.96 Å, +7.1; half at 3.80 Å, 1/3 at 3.90 Å, all at 5.91 Å and none at 5.96 Å, +7.1. With the full k-points, and relaxed only where that promised a gain, this state lies 7.8 meV per Ce below the state without moments. Relaxing this order promised next to no gain, so its structure is the one to which the parallel start relaxed. The list leaves out further states, from +8.6 up.", "Band gap (RPBE): none, so it is a metal. The density of states at the Fermi level, averaged over about 0.1 eV, is 3.02 per eV per atom."]}, "run_times": {"this_calculation": ["RPBE single point, 14 runs: from 4 s (4 atoms, 320 k-points, light settings) to 3.5 min (8 atoms, 192 k-points, spin-polarised, light settings) on 4 vCPUs, summing to 16 min.", "RPBE single point, 6 runs (spin-polarised): from 23 s (8 atoms, 192 k-points, light settings) to 2.8 min (8 atoms, 1,056 k-points) on 16 vCPUs (AMD EPYC), summing to 6.2 min.", "RPBE relaxation, 3 runs (4 atoms, spin-polarised, 6 steps): from 2.4 min to 3.5 min (both of those: 420 k-points) on 4 vCPUs (Intel Xeon), summing to 8.7 min.", "RPBE relaxation, 2 runs (4 atoms, 2,112 k-points, spin-polarised, 9 steps): 1.9 to 2.0 min each on 16 vCPUs (AMD EPYC).", "RPBE single point with band energies, 2 runs (8 atoms, 1,056 k-points, bands at 216 k-points, spin-polarised): 90 s to 2.3 min each on 16 vCPUs (AMD EPYC).", "Together these used 5.4 vCPU-hours."]}}